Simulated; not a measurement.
{"formula": "TaNb6Co6", "space_group": "R-3m", "property": "magnetic ground state among collinear orders", "method": {"name": "r²SCAN", "program": "dft", "known_error": "On metals of V to Ni other than oxides and halides in our tests, it told rightly whether a magnet has a net moment or is an antiferromagnet in 82 of 96, made strong magnets' net moments 14% too large on average, and gave moments to 13 of 22 that have no magnetic order. Its competing phases and elements may have used any of our builds. Put on one zero, their energies agreed within 0.13 meV per atom in nine of ten, but about one magnetic run in fifty ended in another state."}, "notes": ["The moments are spins alone, and a site's is that within a sphere whose radius is about 0.4 of its atom's shortest bond.", "The values with spin–orbit coupling rest on a further run, with no atom moved and the spins started along c. All the others leave it out.", "r²SCAN puts the magnetic metals Cr, Fe and Co too low in energy beside many of their compounds, so one that has been made can seem unstable, most of all where that element is among its competing phases.", "Plain r²SCAN's moments in the antiferromagnetic metals that we tested were about right where the measured ones are large, but 1 to 2 μB too high where those are about 2 μB or less. Plain r²SCAN also gives moments, small or large, to many metals that have no magnetic order."], "caution": "Some of these results are doubtful; see the notes after them.", "values": {"magnetic_order": "antiferromagnetic", "kind_of_order_is_decided_in_this_method": true, "net_moment_μB_per_formula_unit": 0.0, "site_moments_μB": {"Co": [1.11, -1.11, 1.02, -1.02, 0.65, -0.65]}, "with_spin_orbit": {"sizes_of_spin_moments_μB": {"Co": {"from": 0.63, "to": 1.11}}}, "without_it_on_the_same_k_points": {"sizes_of_spin_moments_μB": {"Co": {"from": 0.65, "to": 1.13}}}, "list_of_orders": [{"order": "the ground state's order (spins opposed in 2/3 of the Co–Co pairs at 2.42 Å, 2/3 at 2.54 Å, 1/3 at 4.30 Å and none at 4.57 Å)", "energy_meV_per_magnetic_atom": -11.1}, {"order": "spins opposed in 2/3 of the Co–Co pairs at 2.42 Å, 2/3 at 2.54 Å, 5/9 at 4.30 Å and all at 4.57 Å (0.7 μB on Co)", "energy_meV_per_magnetic_atom": -2.9}, {"order": "spins opposed in 2/3 of the Co–Co pairs at 2.42 Å, 2/3 at 2.54 Å, 5/9 at 4.30 Å and all at 4.57 Å (0.6 μB on Co)", "energy_meV_per_magnetic_atom": -2.9}, {"order": "spins opposed in 2/3 of the Co–Co pairs at 2.42 Å, none at 2.54 Å, 4/9 at 4.30 Å and 1/3 at 4.57 Å (0.6 μB on Co)", "energy_meV_per_magnetic_atom": -2.8}, {"order": "no moments", "energy_meV_per_magnetic_atom": 0}]}, "structure": {"cell": {"a": 4.973, "c": 26.004}, "sites": [["Ta", "3a", 0, 0, 0], ["Nb", "6c", 0, 0, 0.1656], ["Nb", "6c", 0, 0, 0.3468], ["Nb", "6c", 0, 0, 0.4505], ["Co", "18h", 0.1623, 0.8377, 0.745]], "relaxed_in": "r²SCAN", "starting_structure": "a calculated one from the Open Quantum Materials Database"}, "ground_state": {"method": "r²SCAN", "program": "dft", "energy_above_hull_meV_per_atom": 34}, "notes_on_the_results": {"notes": ["By their coarse meshes of k-points, the list's energies can be several meV off.", "Spins are opposed in 2/3 of the Co–Co pairs at 2.42 Å and in 2/3 at 2.55 Å. The spins form (110) layers 1.2 Å apart, two up and two down.", "This is the lowest state found from 14 collinear starts. The list's distances and energies, per Co, are from rougher runs with fewer k-points, on the structure relaxed from parallel spins. With the two compared states relaxed and with the full k-points, this state lies 14.3 meV per Co below the state without moments. The list leaves out further states, from −2.7 up.", "In its magnetic order, a distortion strains the crystal by up to 0.4%, which is averaged out in the structure that is given."]}}